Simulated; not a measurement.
{"series": "Ions by the loss of X from Nb(NtBu)X2, in the gas", "what_changes": "the ligand X", "about": "These values are gathered from the members' own records, and the series may have further members that aren't given here. A pair of members is compared in the methods that have both. The methods disagree on it if two put it in opposite orders, each by more than any stated margin, and it's otherwise too close to tell if one is within that margin. Signs are counted likewise. A percentage is null where the mean size is within the margin. Agreement between methods doesn't show that they're right.", "quantities": [{"quantity": "the threshold at 0 K of dissociative attachment, with the electron on what is lost, in eV", "methods_and_checks": ["A threshold is the least energy that an electron has to bring for the parts at rest, with no barrier or resonance calculated, and a negative one means that the step gives out energy. Single points in PySCF, in a triple-zeta basis with diffuse functions (quadruple zeta for CCSD(T)), on ωB97X-D3(BJ) structures, with a shared spin–orbit shift and, unless the value is vertical, zero-point energy. A member may never have been made. Each ion has the lowest form that any start reached. Other isomers weren't searched for, and may lie lower. Thresholds of attachment aren't checked against measurements."], "members": [{"member": "e⁻ + Nb(NtBu)H2 → Nb(NtBu)H + H⁻ (X = H)", "ωB97M-V": 2.25, "PBE0-D3(BJ)": 2.25, "r²SCAN-D4": 2.24, "B2GP-PLYP-D3(BJ)": 2.44, "CCSD(T)": 2.3}, {"member": "e⁻ + Nb(NtBu)F2 → Nb(NtBu)F + F⁻ (X = F)", "ωB97M-V": 3.12, "PBE0-D3(BJ)": 3.06, "r²SCAN-D4": 3.16, "B2GP-PLYP-D3(BJ)": 3.09}, {"member": "e⁻ + Nb(NtBu)Cl2 → Nb(NtBu)Cl + Cl⁻ (X = Cl)", "ωB97M-V": 1.37, "PBE0-D3(BJ)": 1.38, "r²SCAN-D4": 1.41, "B2GP-PLYP-D3(BJ)": 1.52}, {"member": "e⁻ + Nb(NtBu)Br2 → Nb(NtBu)Br + Br⁻ (X = Br)", "ωB97M-V": 1.0, "PBE0-D3(BJ)": 1.01, "r²SCAN-D4": 1.04, "B2GP-PLYP-D3(BJ)": 1.2}, {"member": "e⁻ + Nb(NtBu)(NEt2)2 → Nb(NtBu)(NEt2) + NEt2⁻ (X = NEt2, diethylamido)", "note": "The singlet of Nb(NtBu)(NEt2) lies too close to its triplet to be sure of its spin.", "ωB97M-V": 3.29, "PBE0-D3(BJ)": 3.19, "r²SCAN-D4": 3.1, "B2GP-PLYP-D3(BJ)": 3.42}, {"member": "e⁻ + Nb(NtBu)(OH)2 → Nb(NtBu)(OH) + OH⁻ (X = OH, hydroxo)", "note": "The singlet of Nb(NtBu)(OH) lies too close to its triplet to be sure of its spin.", "ωB97M-V": 3.67, "PBE0-D3(BJ)": 3.64, "r²SCAN-D4": 3.66, "B2GP-PLYP-D3(BJ)": 3.67}], "agreement": {"margin": 0.05, "all methods": {"on_each_member's_sign": {"agree": 6, "disagree": 0}, "on_each_pair's_order": {"agree": 14, "disagree": 1}}, "PBE0-D3(BJ) against ωB97M-V": {"on_each_member's_sign": {"agree": 6, "disagree": 0}, "on_each_pair's_order": {"agree": 15, "disagree": 0}, "mean_difference": -0.0283, "mean_absolute_difference_as_percent_of_the_mean_size": 1.4, "mean_absolute_difference_in_changes_between_members_as_percent_of_their_mean_size": 4.0}, "r²SCAN-D4 against ωB97M-V": {"on_each_member's_sign": {"agree": 6, "disagree": 0}, "on_each_pair's_order": {"agree": 14, "disagree": 1}, "mean_difference": -0.015, "mean_absolute_difference_as_percent_of_the_mean_size": 2.2, "mean_absolute_difference_in_changes_between_members_as_percent_of_their_mean_size": 6.8}, "B2GP-PLYP-D3(BJ) against ωB97M-V": {"on_each_member's_sign": {"agree": 6, "disagree": 0}, "on_each_pair's_order": {"agree": 15, "disagree": 0}, "mean_difference": 0.107, "mean_absolute_difference_as_percent_of_the_mean_size": 4.8, "mean_absolute_difference_in_changes_between_members_as_percent_of_their_mean_size": 8.7}}}, {"quantity": "the threshold at 0 K of dissociative ionisation, in eV", "methods_and_checks": ["A threshold is the least energy that an electron has to bring for the parts at rest, with no barrier or resonance calculated, and a negative one means that the step gives out energy. Single points in PySCF, in a triple-zeta basis with diffuse functions (quadruple zeta for CCSD(T)), on ωB97X-D3(BJ) structures, with a shared spin–orbit shift and, unless the value is vertical, zero-point energy. A member may never have been made. Each ion has the lowest form that any start reached. Other isomers weren't searched for, and may lie lower. The check that follows covers only the members that are marked as within it. On 16 measured thresholds of dissociative ionisation (of halomethanes, three hydrides and three carbonyls), ωB97M-V is off by a mean of 0.25 eV (2.1%), which passes the limit of 3% that was set beforehand, as do its trends."], "members": [{"member": "e⁻ + Nb(NtBu)H2 → Nb(NtBu)H⁺ + H + 2 e⁻ (X = H)", "ωB97M-V": 9.52, "PBE0-D3(BJ)": 9.41, "r²SCAN-D4": 9.54, "B2GP-PLYP-D3(BJ)": 9.41, "CCSD(T)": 9.56}, {"member": "e⁻ + Nb(NtBu)F2 → Nb(NtBu)F⁺ + F + 2 e⁻ (X = F)", "ωB97M-V": 13.27, "PBE0-D3(BJ)": 13.1, "r²SCAN-D4": 13.23, "B2GP-PLYP-D3(BJ)": 13.16}, {"member": "e⁻ + Nb(NtBu)Cl2 → Nb(NtBu)Cl⁺ + Cl + 2 e⁻ (X = Cl)", "ωB97M-V": 11.78, "PBE0-D3(BJ)": 11.69, "r²SCAN-D4": 11.76, "B2GP-PLYP-D3(BJ)": 11.72}, {"member": "e⁻ + Nb(NtBu)Br2 → Nb(NtBu)Br⁺ + Br + 2 e⁻ (X = Br)", "ωB97M-V": 11.01, "PBE0-D3(BJ)": 11.02, "r²SCAN-D4": 11.09, "B2GP-PLYP-D3(BJ)": 11.06}, {"member": "e⁻ + Nb(NtBu)(NEt2)2 → Nb(NtBu)(NEt2)⁺ (rearranged) + NEt2 + 2 e⁻ (X = NEt2, diethylamido)", "note": "Nb(NtBu)(NEt2)⁺ has 1 new Nb–C contact at a bonding distance (2.65 Å). So this value isn't comparable with an intact ion's.", "ωB97M-V": 9.28, "PBE0-D3(BJ)": 9.06, "r²SCAN-D4": 8.96, "B2GP-PLYP-D3(BJ)": 9.17}, {"member": "e⁻ + Nb(NtBu)(OH)2 → Nb(NtBu)(OH)⁺ + OH + 2 e⁻ (X = OH, hydroxo)", "ωB97M-V": 11.65, "PBE0-D3(BJ)": 11.46, "r²SCAN-D4": 11.5, "B2GP-PLYP-D3(BJ)": 11.54}], "agreement": {"margin": 0.05, "all methods": {"on_each_member's_sign": {"agree": 6, "disagree": 0}, "on_each_pair's_order": {"agree": 15, "disagree": 0}}, "PBE0-D3(BJ) against ωB97M-V": {"on_each_member's_sign": {"agree": 6, "disagree": 0}, "on_each_pair's_order": {"agree": 15, "disagree": 0}, "mean_difference": -0.128, "mean_absolute_difference_as_percent_of_the_mean_size": 1.2, "mean_absolute_difference_in_changes_between_members_as_percent_of_their_mean_size": 5.5}, "r²SCAN-D4 against ωB97M-V": {"on_each_member's_sign": {"agree": 6, "disagree": 0}, "on_each_pair's_order": {"agree": 15, "disagree": 0}, "mean_difference": -0.0717, "mean_absolute_difference_as_percent_of_the_mean_size": 0.9, "mean_absolute_difference_in_changes_between_members_as_percent_of_their_mean_size": 9.2}, "B2GP-PLYP-D3(BJ) against ωB97M-V": {"on_each_member's_sign": {"agree": 6, "disagree": 0}, "on_each_pair's_order": {"agree": 15, "disagree": 0}, "mean_difference": -0.075, "mean_absolute_difference_as_percent_of_the_mean_size": 0.8, "mean_absolute_difference_in_changes_between_members_as_percent_of_their_mean_size": 3.5}}}, {"quantity": "the threshold at 0 K of dissociative attachment, with the electron on what remains, in eV", "methods_and_checks": ["A threshold is the least energy that an electron has to bring for the parts at rest, with no barrier or resonance calculated, and a negative one means that the step gives out energy. Single points in PySCF, in a triple-zeta basis with diffuse functions (quadruple zeta for CCSD(T)), on ωB97X-D3(BJ) structures, with a shared spin–orbit shift and, unless the value is vertical, zero-point energy. A member may never have been made. Each ion has the lowest form that any start reached. Other isomers weren't searched for, and may lie lower. Thresholds of attachment aren't checked against measurements."], "members": [{"member": "e⁻ + Nb(NtBu)H2 → Nb(NtBu)H⁻ + H (X = H)", "note": "The doublet of Nb(NtBu)H⁻ lies too close to its quartet to be sure of its spin.", "ωB97M-V": 2.2, "PBE0-D3(BJ)": 2.06, "r²SCAN-D4": 2.14, "B2GP-PLYP-D3(BJ)": 2.31, "CCSD(T)": 2.21}, {"member": "e⁻ + Nb(NtBu)F2 → Nb(NtBu)F⁻ + F (X = F)", "note": "The doublet of Nb(NtBu)F⁻ lies too close to its quartet to be sure of its spin.", "ωB97M-V": 5.25, "PBE0-D3(BJ)": 5.06, "r²SCAN-D4": 5.25, "B2GP-PLYP-D3(BJ)": 5.36}, {"member": "e⁻ + Nb(NtBu)Cl2 → Nb(NtBu)Cl⁻ + Cl (X = Cl)", "note": "The doublet of Nb(NtBu)Cl⁻ lies too close to its quartet to be sure of its spin.", "ωB97M-V": 3.55, "PBE0-D3(BJ)": 3.46, "r²SCAN-D4": 3.56, "B2GP-PLYP-D3(BJ)": 3.73}, {"member": "e⁻ + Nb(NtBu)Br2 → Nb(NtBu)Br⁻ + Br (X = Br)", "ωB97M-V": 2.75, "PBE0-D3(BJ)": 2.77, "r²SCAN-D4": 2.87, "B2GP-PLYP-D3(BJ)": 3.07}, {"member": "e⁻ + Nb(NtBu)(NEt2)2 → Nb(NtBu)(NEt2)⁻ + NEt2 (X = NEt2, diethylamido)", "note": "The methods disagree on the spin of Nb(NtBu)(NEt2)⁻: the quartet is lower in PBE0-D3(BJ) and r²SCAN-D4, by up to 0.13 eV. The relaxed Nb(NtBu)(NEt2)⁻ is taken as the doublet in every method. In ωB97M-V, Nb(NtBu)(NEt2)⁻ is a mixture of spins (⟨S²⟩ is 0.96, against 0.75 for a pure doublet), and no energy is corrected for that.", "ωB97M-V": 3.15, "PBE0-D3(BJ)": 3.18, "r²SCAN-D4": 3.07, "B2GP-PLYP-D3(BJ)": 3.48}, {"member": "e⁻ + Nb(NtBu)(OH)2 → Nb(NtBu)(OH)⁻ + OH (X = OH, hydroxo)", "note": "The doublet of Nb(NtBu)(OH)⁻ lies too close to its quartet to be sure of its spin.", "ωB97M-V": 4.51, "PBE0-D3(BJ)": 4.34, "r²SCAN-D4": 4.42, "B2GP-PLYP-D3(BJ)": 4.66}], "agreement": {"margin": 0.05, "all methods": {"on_each_member's_sign": {"agree": 6, "disagree": 0}, "on_each_pair's_order": {"agree": 15, "disagree": 0}}, "PBE0-D3(BJ) against ωB97M-V": {"on_each_member's_sign": {"agree": 6, "disagree": 0}, "on_each_pair's_order": {"agree": 15, "disagree": 0}, "mean_difference": -0.09, "mean_absolute_difference_as_percent_of_the_mean_size": 3.0, "mean_absolute_difference_in_changes_between_members_as_percent_of_their_mean_size": 8.2}, "r²SCAN-D4 against ωB97M-V": {"on_each_member's_sign": {"agree": 6, "disagree": 0}, "on_each_pair's_order": {"agree": 15, "disagree": 0}, "mean_difference": -0.0167, "mean_absolute_difference_as_percent_of_the_mean_size": 1.7, "mean_absolute_difference_in_changes_between_members_as_percent_of_their_mean_size": 6.6}, "B2GP-PLYP-D3(BJ) against ωB97M-V": {"on_each_member's_sign": {"agree": 6, "disagree": 0}, "on_each_pair's_order": {"agree": 15, "disagree": 0}, "mean_difference": 0.2, "mean_absolute_difference_as_percent_of_the_mean_size": 5.6, "mean_absolute_difference_in_changes_between_members_as_percent_of_their_mean_size": 8.4}}}]}